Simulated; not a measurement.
{"formula": "Ti2VO4", "space_group": "Fdd2", "property": "surface energy and band edges", "of": {"face": "(0 1 0)", "termination": "2 O, with Ti2V at 0.81 Å beneath it as cut"}, "method": {"name": "r²SCAN+U (U = 1.4 eV on Ti and 1 eV on V) on a slab, with HSE06 for the band edges that are marked so", "program": "dft", "known_error": "Magnets with a gap are untested, and on ten faces of other crystals ionisation energies were on average 0.8 eV too low in r²SCAN and 0.4 eV off in HSE06, and up to 1.7 and 1.1 too low. No slab in those tests had a U."}, "notes": ["Those differ slightly, which adds to the error of any difference between the runs, and can by itself fail a check.", "The slab was started in the crystal's magnetic order, and no other was tried at the face.", "The moments are sizes, for each element's outermost atoms, however deep those lie. Each is within a sphere whose radius is about 0.4 of its atom's shortest bond, so a change in that bond at the face changes the value by that alone.", "The cut breaks 13.4 Ti–O (2.10 to 2.24 Å) and 6.7 V–O (2.07 Å) bonds per nm², for the two new faces together.", "The slab is bare and stoichiometric. A learned potential (PET-OMat) chose its cut and starting positions, from which r²SCAN+U relaxed it, with its middle held. A reconstruction may have been missed.", "The remaining notes are on the crystal's structure and ground state.", "In our tests on oxides, the gap in r²SCAN with a U missed measured ones by 0.5 eV on average, and was about as often too wide as too narrow.", "r²SCAN+U can choose the wrong magnetic order, or give one to a crystal that really has none."], "caution": "Some of these results are doubtful; see the notes after them.", "values": {"surface_energy_J_per_m2": 1.37, "ionisation_energy_eV": 3.98, "electron_affinity_eV": 3.36, "ionisation_energy_hse06_eV": 4.5, "electron_affinity_hse06_eV": 3.04, "gap_at_face_eV": 0.62, "tensile_surface_stress_averaged_over_directions_N_per_m": 0.9, "outer_atoms_move_out_from_slab_middle_A": {"O": -0.06}, "moment_within_spheres_of_topmost_atoms_μB": {"Ti": 0.51, "V": 2.05}, "their_moment_within_spheres_in_the_crystal_μB": {"Ti": 0.59, "V": 2.0}}, "structure": {"cell": {"a": 9.823, "b": 9.999, "c": 6.056}, "sites": [["Ti", "16b", 0.027, 0.2547, 0], ["V", "8a", 0, 0, 0.2346], ["O", "16b", 0.1025, 0.3315, 0.2665], ["O", "16b", 0.1226, 0.3312, 0.7272]], "relaxed_in": "r²SCAN+U (U = 1.4 eV on Ti and 1 eV on V)", "starting_structure": "a calculated one from the Alexandria database", "slab": {"atoms": 70, "thickness_A": 25.0, "surface_cell": {"a": 5.77, "b": 5.77, "gamma": 116.7}}}, "ground_state": {"method": "r²SCAN+U", "program": "dft", "energy_above_hull_meV_per_atom": 49, "magnetic_order": "ferrimagnetic"}, "notes_on_the_results": {"notes": ["In HSE06 the crystal and the slab may have their open shells in different states, so its band edges are less sure.", "In the slab's middle, the orbitals that have a U started from the crystal's own filling. Near its faces they went on from a thinner slab's, which had started from that too. The free atoms were slightly shaken. Some or all of the outer Ti ions ended in another filling than the crystal's. The outer ions' other fillings weren't searched, and one may lie lower.", "The remaining notes are on the crystal's structure and ground state.", "The lowest calculated mixture of competing phases rests on the fitted energy of V, with which that metal's compounds are usually off by 0.1 eV for each of its atoms, and seldom by over 0.3. Alloys and other metal-rich compounds of V are left out in r²SCAN+U, and one of them might lower the mixture."]}, "run_times": {"this_property": ["The learned potential PET-OMat, first guess at the structure, which DFT may not use (14 atoms): 12 s on 4 vCPUs (AMD EPYC).", "The learned potential PET-OMat, screening and relaxations of candidate slabs, 5 runs: from 8 s (at most 96 atoms) to 3.8 min (at most 96 atoms, 13 faces) on 16 vCPUs (Intel Xeon), summing to 8.6 min.", "r²SCAN+U relaxation in a fixed cell, 3 runs (spin-polarised): from 58 s (14 atoms, 200 k-points, 5 steps) to 3.8 min (42 atoms, 16 k-points, cell with vacuum, 6 steps) on 16 vCPUs, summing to 7.7 min.", "r²SCAN+U relaxation in a fixed cell (14 atoms, 175 k-points, spin-polarised, 5 steps): 2.7 min on 4 vCPUs (Intel Xeon 6975P-C).", "r²SCAN+U single point, 3 runs (spin-polarised): from 27 s (14 atoms, 175 k-points) to 4.2 min (42 atoms, 25 k-points, cell with vacuum) on 4 vCPUs (Intel Xeon), summing to 6.0 min.", "r²SCAN+U single point (42 atoms, 25 k-points, spin-polarised, cell with vacuum): 5 s on one H100 GPU.", "r²SCAN+U relaxation in a fixed cell, 4 runs (spin-polarised): from 69 s (14 atoms, 216 k-points, 5 steps) to 48 min (112 atoms, 9 k-points, cell with vacuum, 14 steps) on 16 vCPUs (Intel Xeon), summing to 64 min.", "r²SCAN+U relaxation in a fixed cell (168 atoms, 9 k-points, spin-polarised, cell with vacuum, 13 steps): 18 min on 32 vCPUs (AMD EPYC).", "r²SCAN+U single point, 12 runs (spin-polarised): from 27 s (42 atoms, 9 k-points, cell with vacuum) to 56 min (168 atoms, 9 k-points, cell with vacuum) on 16 vCPUs (Intel Xeon), summing to 2.7 h.", "r²SCAN+U single point (14 atoms, 216 k-points, spin-polarised): 62 s on 4 vCPUs (Intel Xeon).", "r²SCAN+U single point (168 atoms, 36 k-points, spin-polarised, cell with vacuum): 53 min on 32 vCPUs (Intel Xeon).", "r²SCAN+U single point with band energies, 3 runs (spin-polarised, cell with vacuum): from 6.9 min (70 atoms, 25 k-points, bands at 38 k-points) to 20 min (168 atoms, 9 k-points, bands at 14 k-points) on 16 vCPUs (Intel Xeon), summing to 34 min.", "r²SCAN+U single point with band energies, 2 runs (14 atoms, bands at 1 k-point, spin-polarised): 16 s (45 k-points) and 26 s (5×5×5 k-mesh) on 4 vCPUs (Intel Xeon).", "HSE06 single point with band energies (14 atoms, 45 k-points, bands at 5 k-points, spin-polarised): 65 s on 16 vCPUs (AMD EPYC).", "HSE06 single point, 2 runs (42 atoms, 9 k-points, spin-polarised, cell with vacuum): 48 to 65 min each on 16 vCPUs (Intel Xeon).", "r²SCAN+U single point, unfinished (168 atoms, 36 k-points, spin-polarised, cell with vacuum): 48 min on 32 vCPUs (Intel Xeon).", "r²SCAN+U single point, with its SCF unconverged (168 atoms, 9 k-points, spin-polarised, cell with vacuum): 1.8 h on 32 vCPUs (Intel Xeon).", "r²SCAN+U single point (168 atoms, 9 k-points, spin-polarised, cell with vacuum): 3.9 h on 32 vCPUs (AMD EPYC).", "Together these used 351 vCPU-hours and 5 s of an H100.", "These runs were for 5 cuts of its faces together."]}}